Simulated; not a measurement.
{"formula": "ZnAl10O16", "space_group": "R3m", "property": "point defect", "of": {"defect": "Ni on Zn's site"}, "method": {"name": "r²SCAN supercell at one k-point, searched from several starting structures in PBEsol, relaxed in VASP, given its energies by single points in our DFT code, corrected for its size, and set against HSE06's band edges", "program": "VASP 6.6.1 for the supercells' structures, with our DFT code for their energies, our DFT code for the band edges and the permittivity, and pydefect 0.10.1 for the correction", "known_error": "Twenty-nine levels of Ti to Cu, nearly all in tetrahedral semiconductors, were 0.2 eV from measured ones on average, but both in gaps of over 3.5 eV were 0.8 too high; formation energies were 0.5 eV off for Schottky and Frenkel pairs, nearly all in halides, and a like calculation of neutral oxygen vacancies was 0.8 eV off. All those tests but the oxygen vacancies' had VASP's energies for the supercells, and not our DFT code's. The cells weren't relaxed again in our DFT code, which would usually change the energies only slightly. A capture's relaxation and emission peak are more sensitive to that."}, "notes": ["Charges from +4 to −2 were calculated, in a supercell of 81 atoms whose images lie 9.6 Å apart. There, at one mean-value k-point, away from Γ, VASP relaxed 33 defect structures with PBEsol, and then, with r²SCAN, the best at each charge that the defect held. A relaxation stops, often at its first step in the second functional, once it is predicted to gain under 4 meV more in the first or 8 meV in the second, and that gain is counted. One that runs out of steps may have up to 50 meV left. The size correction (after Kumagai and Oba) uses a static permittivity of 8.4 to 8.6 by axis.", "But for a few atoms, the crystal's cell is nearly 2 copies of a smaller one. The smaller cell's bands and phonon branches are folded into this one's zone, so a gap may be direct, or a state or mode lie at Γ, only by that folding.", "An electron that might trap itself beside it wasn't sought. Only the nearest neighbours are listed, so longer bonds may be left out. HSE06 often makes so wide a gap too narrow, by a few tenths of an eV or, in the widest, by over 2 eV, so levels may lie further from one edge or both than is given, and one just inside the true gap may be missed. The edges' error also passes into the formation energies of charged states, and of those with a shallow or localised carrier.", "The remaining notes are on the crystal's structure and ground state.", "The gap in r²SCAN is typically 20 to 30% too narrow, by our tests."], "caution": "Some of these results are doubtful; see the notes after them.", "values": {"host_band_gap_eV": 6.41, "stable_charges": [1, 0, -1], "further_charges_may_be_stable": true, "transition_levels": [{"charges": "+1/0", "above_valence_band_eV": 1.93, "below_conduction_band_eV": 4.48}, {"charges": "0/-1", "above_valence_band_eV": 5.19, "below_conduction_band_eV": 1.21}], "formation_energy_with_fermi_level_at_valence_band_top_eV": {"+1": -1.45, "0": 0.48, "-1": 5.67, "-2": 12.48}, "formation_energy_with_fermi_level_in_mid_gap_eV": 0.48, "growth_for_these_energies": {"favours_the_defect": "most", "chemical_potentials_from_elements_at_0_K_eV": {"Ni": 0.0, "Zn": -1.32}, "in_equilibrium_with": ["the phases into which the crystal would decompose, in its place", "solid ZnAl₂O₄ from the Materials Project", "solid NiAl₂O₄ from OQMD"]}, "unpaired_electrons": {"+1": 3, "0": 2, "-1": 1}, "capture_of_a_carrier": {"charge_before": 1, "captures": "electron", "zero_phonon_line_eV": 4.48, "relaxation_energy_eV": 0.96, "mean_phonon_energy_meV": 87, "huang_rhys_factor": 11.1, "classical_barrier_to_nonradiative_capture_eV": 3.21, "emission_peak_if_radiative_eV": 3.52, "emission_width_at_300_K_eV": 0.71}}, "structure": {"cell": {"a": 5.656, "c": 27.116}, "sites": [["Zn", "3a", 0, 0, 0.0002], ["Al", "3a", 0, 0, 0.1185], ["Al", "3a", 0, 0, 0.3118], ["Al", "3a", 0, 0, 0.5001], ["Al", "3a", 0, 0, 0.6213], ["Al", "9b", 0.1615, 0.8385, 0.8895], ["Al", "9b", 0.1686, 0.8314, 0.3968], ["O", "3a", 0, 0, 0.1874], ["O", "3a", 0, 0, 0.4344], ["O", "3a", 0, 0, 0.6878], ["O", "3a", 0, 0, 0.9273], ["O", "9b", 0.1542, 0.8458, 0.2676], ["O", "9b", 0.165, 0.835, 0.7629], ["O", "9b", 0.166, 0.834, 0.5237], ["O", "9b", 0.1875, 0.8125, 0.0217]], "relaxed_in": "r²SCAN", "starting_structure": "a calculated one from the Materials Project"}, "ground_state": {"method": "r²SCAN", "program": "our DFT code", "energy_above_hull_meV_per_atom": 29, "magnetic_order": "none"}, "notes_on_the_results": {"notes": ["Aligned by the mean electrostatic potential, HSE06's valence-band top lies 0.93 eV below r²SCAN's, and its conduction-band bottom 0.15 eV above r²SCAN's, whose gap is 5.33 eV with the supercell's settings. Unless it is said below, a deep level stays put while those edges move, so its depth changes by that edge's shift.", "The formation energies and levels are from single points in our DFT code with r²SCAN, at the same k-point, on the structures that VASP relaxed: the perfect cell's and the defect's at charges of +4, +2, +1, 0, −1 and −2. The elements' energies are our DFT code's too, as the chemical potentials are. The structures, the spins, the orbitals that decide which states count and the relaxation that follows a capture are VASP's. So are r²SCAN's own gap and band edges above.", "At a charge of 0, with two unpaired electrons and 89% of the atoms' spin on one Ni, it has 4 O at 1.92 to 1.97 Å, where Zn had 4 O at 1.93 to 1.98 Å. At a charge of −1, with one unpaired electron and 93% of the atoms' spin on one Ni, it has 4 O at 1.91 to 2.27 Å, where Zn had 4 O at 1.93 to 1.98 Å, and lies 0.3 Å off the site. At a charge of +1, with three unpaired electrons and 69% of the atoms' spin on one Ni, it has 4 O at 1.86 to 1.93 Å, where Zn had 4 O at 1.93 to 1.98 Å.", "These energies put the crystal 29 meV per atom above its competing phases of other formulas, which is within the functional's error, so it is taken as level with them, which narrows the chemical potentials' range or fixes them.", "At a charge of +1 the defect can capture an electron from the conduction-band bottom, which frees 4.48 eV. The atoms then move, by 1.0 amu^½ Å in mass-weighted distance, and give 0.96 eV to phonons, so the emission peaks at 3.52 eV. Of that relaxation, 0.44 eV is the correction for the cell's size, mostly for the ions' polarisation beyond it. The motion and its forces are only those within the cell. By the forces that set off that motion, the phonons' mean energy is 87 meV, and so the Huang–Rhys factor is 11. That makes the band 0.68 eV wide at half its height in the cold, and 0.71 eV at 300 K. The two states' parabolas cross 3.2 eV up, which is the classical barrier to capture without light. Any error in HSE06's gap passes into these energies. Stiff modes rule the phonons' mean energy, so the Huang–Rhys factor is a lower bound. This isn't the light of a transition within Ni's own d or f shells, which wasn't calculated. In our tests in GaN, this method's emission peaks were 0.15 to 0.9 eV too low.", "Where Ni has a partly filled d or f shell, its levels are less sure, since r²SCAN misplaces such a shell. At a charge of +2 a state with two unpaired electrons lay lowest in PBEsol, but had some of its charge in a band. So the one that was kept, with no unpaired electrons, may be an excited state, and that charge more stable than it seems.", "With the Fermi level at the valence-band top, the formation energy is 0.18 eV at a charge of +4 and −0.38 eV at +2. By these runs those charges are never stable, and in a larger cell the defect may not keep them.", "O₂ is taken as no richer than at 1000 K and 1 bar, and all else is at 0 K. With the Fermi level less than 1.45 eV above the valence-band top, or less than 0.73 eV below the conduction-band bottom, its energy is below zero, so it would form until it had pushed the Fermi level back."]}, "run_times": {"this_property": ["Our DFT code, r²SCAN single point, 8 runs: from 10 s (27 atoms, 32 k-points) to 40 s (81 atoms, 1 k-point, spin-polarised) on 4 vCPUs (Intel Xeon), summing to 3.3 min.", "Our DFT code, HSE06 single point with band energies (27 atoms, 25 k-points, bands at 1 k-point): 41 s on 16 vCPUs (AMD EPYC).", "Our DFT code, r²SCAN single point with band energies (27 atoms, 108 k-points, bands at 4 k-points): 18 s on 4 vCPUs (AMD EPYC).", "Our DFT code, r²SCAN DFPT Γ-point phonons, permittivity and Born charges with their ground state (27 atoms, 32 k-points, further k-points of its own for the field's response): 43 s on 16 vCPUs (AMD EPYC).", "pydefect, finite-size charge corrections, 37 runs: 2 to 3 s each on 4 vCPUs, summing to 80 s.", "Its runs, timed or not, include those on the perfect crystal, and any on an element, but not those behind its hull of competing phases."]}}